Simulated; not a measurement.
{"material": "amorphous Hf₅₆Sc₄₄ oxide", "nominal_atomic_percent": {"Hf": 20.14, "O": 64.03, "Sc": 15.83}, "how_its_cells_were_made": "The learned potential PET-MAD-S 1.6 cooled 6 melts of about 101 atoms (starting temperature 3900 to 4500 K) at 86 to 300 K/ps, with its pressure corrected to DFT's, to 45% of their starting temperature, and then to 300 K in a few ps. VASP, in r²SCAN+rVV10 without spin, then relaxed each glass's atoms and volume at 0 K. Springs kept the hot anions from pairing. So fast a quench leaves more disorder than a real glass has, and the composition may really crystallise or unmix.", "cell": "Number 1 of 6. One cell's values scatter about the glass's.", "atoms_in_the_cell": {"Hf": 20, "O": 64, "Sc": 16}, "structure": {"method": "A learned potential's quench, last relaxed in r²SCAN+rVV10 by our DFT code.", "cubic_cell_side_angstrom": 10.685, "positions_angstrom": {"Hf": [[0.76, 6.37, 8.49], [5.13, 10.03, 1.43], [7.46, 0.79, 8.89], [0.12, 6.71, 1.95], [4.62, 9.64, 9.06], [9.32, 3.37, 8.43], [2.61, 9.13, 6.48], [3.4, 3.53, 8.09], [6.62, 4.4, 6.72], [8.49, 4.79, 4.08], [8.66, 3.68, 1.09], [8.87, 1.59, 5.59], [3.81, 2.06, 0.29], [3.8, 3.66, 4.97], [1.28, 1.12, 8.05], [5.4, 0.98, 6.1], [9.9, 9.36, 7.85], [3.1, 5.1, 2.15], [7.71, 9.92, 3.61], [8.05, 8.91, 0.45]], "O": [[4.17, 1.15, 2.06], [0.63, 10.29, 9.46], [2.63, 4.7, 6.4], [2.0, 3.64, 4.05], [8.17, 2.3, 10.17], [7.32, 5.09, 0.46], [10.37, 2.28, 6.87], [6.51, 0.42, 2.51], [1.41, 8.37, 1.83], [4.49, 5.42, 0.44], [4.44, 6.68, 2.73], [3.04, 10.43, 8.1], [10.64, 2.14, 9.35], [1.57, 8.92, 4.66], [2.42, 2.25, 6.8], [6.94, 7.48, 10.18], [1.58, 7.25, 6.9], [10.21, 5.45, 5.0], [2.36, 2.37, 9.48], [2.26, 5.01, 9.09], [4.53, 4.04, 3.16], [4.58, 1.86, 4.43], [1.79, 6.2, 3.32], [9.11, 10.11, 1.76], [5.02, 5.26, 5.56], [9.52, 8.33, 6.28], [1.82, 7.62, 9.72], [3.67, 0.03, 10.59], [3.94, 10.4, 5.6], [6.31, 10.32, 10.34], [9.79, 7.44, 8.76], [10.41, 2.59, 1.2], [7.03, 0.69, 5.08], [10.04, 2.9, 4.36], [7.59, 4.79, 8.49], [3.85, 7.7, 5.34], [0.82, 10.18, 6.89], [9.99, 7.95, 3.39], [7.71, 3.21, 2.72], [4.81, 5.2, 8.29], [8.79, 10.12, 9.68], [5.57, 2.92, 0.84], [9.42, 0.09, 4.33], [9.35, 7.39, 0.67], [5.0, 2.95, 6.65], [4.31, 8.36, 0.07], [1.39, 0.81, 3.77], [4.05, 7.96, 8.03], [3.84, 9.45, 2.79], [1.47, 5.52, 0.87], [7.47, 5.85, 5.65], [6.75, 8.65, 4.67], [2.47, 3.2, 1.32], [6.66, 8.62, 1.92], [9.65, 5.01, 2.3], [8.71, 0.2, 7.33], [7.63, 2.41, 7.56], [7.11, 6.0, 3.07], [7.66, 3.35, 5.32], [9.86, 4.66, 10.08], [4.85, 2.64, 9.23], [10.57, 4.74, 7.57], [5.86, 0.04, 7.84], [1.0, 0.18, 1.3]], "Sc": [[6.0, 6.88, 4.51], [0.26, 9.86, 3.04], [1.07, 3.74, 10.56], [8.43, 6.25, 9.75], [2.91, 7.85, 3.49], [0.62, 3.91, 5.75], [6.08, 6.58, 1.43], [10.18, 0.7, 0.2], [3.27, 0.41, 3.77], [0.78, 2.47, 2.96], [3.74, 6.33, 6.73], [5.83, 2.39, 2.74], [3.62, 6.7, 9.78], [5.88, 4.25, 9.98], [1.92, 9.4, 0.17], [0.05, 7.41, 5.17]]}}, "density": {"method": "The volume that VASP's r²SCAN+rVV10 gave after the learned potential's quench.", "known_error": "It was 4% from the measured density (root mean square) in 45 oxide glasses and dense films.", "g_per_cm3": 7.23}, "thermal_conductivity": {"method": "Calculated by the harmonic theory of Allen and Feldman, in r²SCAN+rVV10 without spin, by our plane-wave PAW DFT code. That relaxed the cell's atoms again at its volume, to 0.003 eV/Å, and found its force constants by perturbation theory, at 500 eV and Γ. They were interpolated to 4×4×4 wavevectors, with the long-ranged forces of the Born charges. A mode's diffusivity sums its couplings to the others by the heat flux, and we gave that sum's delta function a Gaussian's standard deviation of 1.2 meV, which is four spacings of the lower half of the modes. The modes have Bose–Einstein statistics, and the structure is frozen at every temperature. Anharmonicity, the long free paths of sound waves, any electrons' heat and a film's interfaces are left out.", "known_error": "It usually reads low, and it failed its check on films. For about 55 bulk oxide glasses at room temperature, it gave a median 0.8 of the measured value, and 0.65 to 1.1 for eight in ten. About a quarter of those were measured as diffusivities, which we multiplied by our own heat capacities. For 19 oxide and nitride films the median was 0.8 too, but that range was 0.5 to 1.6, and it predicted the changes between one laboratory's films no better than assuming none. In–Zn and In–Ga–Zn oxides read 0.45 to 0.75, and no oxide of Hf or Zr could be checked. Other temperatures are nearly unchecked, and the cold values can be much lower still, as Si₃N₄'s was at 100 K.", "at_300_k_w_per_m_k": 0.886, "along_x_y_and_z_at_300_k_w_per_m_k": [0.804, 0.908, 0.947], "by_temperature_w_per_m_k": {"100 K": 0.423, "150 K": 0.597, "200 K": 0.728, "250 K": 0.821, "300 K": 0.886, "400 K": 0.967, "500 K": 1.01, "600 K": 1.04}}, "dielectric_response": {"method": "Perturbation theory in r²SCAN+rVV10 by our DFT code, on a shifted 2×2×2 mesh, with the ions' part from the harmonic modes at Γ. One soft mode can dominate that part in a cell.", "known_error": "These weren't themselves checked against measurements. In 356 oxide cells both constants were a median 2% above those of a method in VASP, whose static constant erred by about 25% against measured oxides. That one was 1.6 to 1.8 times too high for five of nine films with much La or Zr, and only 0.4 to 0.6 of the four highest measured constants, those of Nb₂O₅, SrTa₂O₆, LaLuO₃ and a bismuth borate.", "electronic_dielectric_constant": 4.33, "static_dielectric_constant": 18.3, "mean_born_charges_e": {"Hf": 4.88, "O": -2.46, "Sc": 3.75}}, "notes_on_the_results": {"remarks": ["2 of the 6 melts showed Bragg peaks at first, and ended amorphous only when cooled again, faster."]}, "run_times": ["r²SCAN+rVV10 relaxation, perturbation theory with a field and Allen–Feldman sums in our DFT code (100 atoms): 779 s on 16 vCPUs (AMD EPYC)."]}